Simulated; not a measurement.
{"formula": "Ba4GaAl3", "space_group": "Pmm2", "property": "magnetic ground state among collinear orders", "method": {"name": "r²SCAN", "program": "dft", "known_error": "On metals with no moment on V to Ni or in an f shell in our tests, it told rightly whether a magnet has a net moment or is an antiferromagnet in 4 of 7, gave moments to 7 of 18 that have no magnetic order, and made weak magnets' moments several times too large. Its competing phases and elements may have used any of our builds. Put on one zero, their energies agreed within 0.13 meV per atom in nine of ten, but about one magnetic run in fifty ended in another state."}, "notes": ["The moments are spins alone, and a site's is that within a sphere whose radius is about 0.4 of its atom's shortest bond.", "A label such as Ba1 counts that element's sites, in the structure's order."], "caution": "Some of these results are doubtful; see the notes after them.", "values": {"magnetic_order": "ferromagnetic", "kind_of_order_is_decided_in_this_method": true, "net_moment_μB_per_formula_unit": 2.33, "magnetisation_T": 0.091, "site_moments_μB": {"Ba1": 0.11, "Ba2": 0.12, "Ba3": 0.11, "Ba4": 0.1, "Ga": 0.06, "Al1": 0.08, "Al2": 0.07, "Al3": 0.08}, "spin_polarisation_at_fermi_level_percent": -6, "list_of_orders": [{"order": "parallel spins", "energy_meV_per_magnetic_atom": 0}, {"order": "no moments", "energy_meV_per_magnetic_atom": 6.4}]}, "structure": {"cell": {"a": 4.629, "b": 5.304, "c": 12.134}, "sites": [["Ba", "1a", 0, 0, 0], ["Ba", "1b", 0, 0.5, 0.491], ["Ba", "1c", 0.5, 0, 0.7072], ["Ba", "1d", 0.5, 0.5, 0.2081], ["Ga", "1a", 0, 0, 0.2978], ["Al", "1b", 0, 0.5, 0.7996], ["Al", "1c", 0.5, 0, 0.3986], ["Al", "1d", 0.5, 0.5, 0.906]], "relaxed_in": "r²SCAN", "starting_structure": "a calculated one from the Alexandria database"}, "ground_state": {"method": "r²SCAN", "program": "dft", "energy_above_hull_meV_per_atom": 63}, "notes_on_the_results": {"notes": ["By their coarse meshes of k-points, the list's energies can be several meV off.", "The polarisation is averaged over about 0.1 eV, and is negative since it favours the minority spin.", "DFT often gives a metal weak moments that the real one lacks, so this one's may not be real.", "This is the lowest state found from seven collinear starts. The list's distances and energies, per Ba or Ga or Al atom, are from rougher runs with fewer k-points, on the structure to which parallel spins first relaxed. With the two compared states relaxed and with the full k-points, the best other state lies 5.5 meV per Ba or Ga or Al atom higher."]}}